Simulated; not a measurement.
{"formula": "SrMgIr2Si", "space_group": "P4/nmm", "property": "phonon-limited electrical resistivity", "method": {"name": "Harmonic phonons and their coupling to the electrons by linear response in r²SCAN, without spin–orbit coupling, and then the Boltzmann equation, whose result our own script scales to the converged plasma energy", "program": "dft", "known_error": "In our tests it gave 0.35 to 1.6 times the measured resistivities of 37 compounds, and typically 0.85 times."}, "notes": ["Sr and Mg are ordered here on sites with like surroundings, over which a real sample may mix them at random. The resistivity is the ordered model's. Scattering by disorder is left out, and can far outweigh the phonons', so the disordered alloy's may be many times higher.", "The mesh of phonons stands for a supercell 12 Å wide. The electrons' smearing of 0.4 eV, with which the phonons were calculated, can hide a weak charge-density wave. For the sums over the Fermi surface, the phonons and their coupling were interpolated onto a much denser mesh.", "The resistivity that is given without an axis is the inverse of the conductivity's mean over directions, the mean free path is a mean too, and the plasma energy a root mean square.", "Spin–orbit coupling is left out, which may matter with Ir.", "In our tests on 20 superconductors, λ in r²SCAN was typically 1.5 times the value inferred from experiment."], "caution": "Some of these results are doubtful; see the notes after them.", "values": {"resistivity_300K_microohm_cm": 12, "resistivity_by_axis_300K_microohm_cm": {"a": 24, "c": 6.3}, "resistivity_rise_300K_percent_per_K": 0.38, "resistivity_77K_microohm_cm": 1.9, "resistivity_of_8nm_wire_along_best_of_three_axes_300K_microohm_cm": 18, "current_weighted_mean_free_path_300K_nm": 22, "drude_lifetime_300K_fs": 33, "electronic_thermal_conductivity_by_wiedemann_franz_300K_W_per_m_K": 60, "plasma_energy_eV": 3.5, "plasma_energy_by_axis_eV": {"a": 2.6, "c": 4.8}, "root_mean_square_fermi_speed_1e6_m_per_s": 0.63, "states_of_both_spins_at_fermi_level_per_eV_per_atom": 0.22, "electron_phonon_coupling_lambda": 0.14, "transport_electron_phonon_coupling": 0.13, "phonon_energy_below_which_half_of_the_transport_coupling_lies_meV": 15, "phonon_energy_below_which_half_of_the_resistivity_at_77K_lies_meV": 11}, "structure": {"origin_choice": 2, "cell": {"a": 4.197, "c": 10.661}, "sites": [["Sr", "2c", 0.25, 0.25, 0.2554], ["Mg", "2a", 0.75, 0.25, 0], ["Ir", "2b", 0.75, 0.25, 0.5], ["Ir", "2c", 0.25, 0.25, 0.8372], ["Si", "2c", 0.25, 0.25, 0.6133]], "relaxed_in": "r²SCAN", "starting_structure": "a guess, made by putting other elements into another crystal's structure, and relaxing or resizing it with learned potentials"}, "ground_state": {"method": "r²SCAN", "program": "dft", "energy_above_hull_meV_per_atom": 0, "magnetic_order": "none"}, "notes_on_the_results": {"notes": ["A separate calculation in PBEsol, with spin–orbit coupling, gave 18 μΩ cm at 300 K, so either value may be well off.", "In μΩ cm, the resistivity is 1207 times the transport coupling, λ_tr, over the square of the plasma energy in eV, times 0.93 for how fully 300 K excites the phonons, and times 0.99 for the rest: the current favours the states that scatter least, and the bands change within kT of the Fermi level. The rise with temperature and the value at 77 K are by Ziman's formula, which at 77 K lay 10 to 80% above the full Boltzmann equation in our tests.", "The wire is a square one along c, the best of three directions at right angles, whose walls scatter every electron diffusely. Wires in other directions may differ: in our two tests on cubic metals, they gave up to 7% more in NiAl, and about twice as much in ReO₃.", "The mean free path isn't scaled to the converged plasma energy, and its convergence with the mesh for the Fermi surface wasn't checked. With an eighth of the points on the mesh for the Fermi surface, the resistivity comes out within 1%, and the wire's differs by under 1%. The full mesh's density of states is within 3% of the converged one. The phonons' own mesh wasn't refined. At q = (0, 0, 0.5), q = (0.5, 0, 0.5) and q = (0.5, 0.5, 0.5) in the reciprocal axes of the cell that is given, where a distortion would double the primitive cell, the phonons are merely interpolated, so an instability there could be missed."]}, "run_times": {"this_property": ["r²SCAN single point, 2 runs (10 atoms): 9 s (64 k-points) and 21 s (486 k-points) on 4 vCPUs (Intel Xeon).", "r²SCAN relaxation (10 atoms, 196 k-points, 4 steps): 22 s on 4 vCPUs (Intel Xeon).", "r²SCAN DFPT electron–phonon coupling with its ground state, Boltzmann resistivity and Eliashberg equations (10 atoms, 216 k-points, 8-point q-mesh, 4,096-point fine k- and q-mesh): 17 min on 60 vCPUs (Intel Xeon).", "Together these used 17 vCPU-hours."]}}